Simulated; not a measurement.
{"formula": "ZrTa2C2", "space_group": "Immm", "property": "orbital make-up of the electronic states", "method": {"name": "r²SCAN, with Löwdin's projections of the states", "program": "our DFT code", "known_error": "In our tests on 61 crystals, our DFT code and VASP agreed within 0.05 eV on a centre and 1 point on a share nine times in ten, but another choice of orbitals often changes a share by 10 to 60% of itself, and typically moves a centre by 0.1 eV, or by 0.3 for an early metal's d and 0.7 for a metal's p."}, "notes": ["Our DFT code projects the states on free atoms' orbitals, made orthogonal by Löwdin's method, and our own script averages over energy, so counts and shares are approximate.", "A shell's centre is the mean energy of the middle 80% of its filled states, over all its element's atoms, and its marks are the means around their 10% and 90% points. Its count includes its share of the bonds, so a formally empty shell has one too.", "Energies are from the Fermi level, and states are counted down to −17 eV. A shell may have gaps between its marks, so its centre is a mean and needn't be a level. Weight in a distant band can pull a mark far out, and the centre too.", "Densities of states are of both spins, and are converged to about 5%, except beside narrow peaks and in dips. Those at the Fermi level are averaged over about 0.1 eV, so beside a steep edge they take in its tail.", "The rest of the states lies in shells that aren't named, such as most elements' outer s, or in no orbital, as between the atoms. Most metals' empty p shells aren't projected on, so their neighbours' counts and shares take in part of that weight.", "These states are calculated without spin–orbit coupling, which would split Ta 5d."], "values": {"filled_shells": {"Zr 4d": {"electrons_per_atom": 3.0, "centre_eV": -2.86, "lower_mark_eV": null, "upper_mark_eV": -0.8}, "Ta 5d": {"electrons_per_atom": 3.8, "centre_eV": -3.4, "lower_mark_eV": null, "upper_mark_eV": -0.7}, "C 2p": {"electrons_per_atom": 3.3, "centre_eV": -4.33, "lower_mark_eV": -6.2, "upper_mark_eV": -2.6}}, "states_at_the_fermi_level_per_eV_per_atom": 0.29, "mean_states_per_eV_per_atom_in_ranges_from_the_fermi_level": {"−1.5 to 0 eV": 0.41, "−0.3 to 0 eV": 0.3, "0 to 0.3 eV": 0.31, "0 to 1.5 eV": 0.37}, "shares_at_the_fermi_level_percent": {"Ta 5d": 64, "Zr 4d": 22, "C 2p": 10, "the rest": 4}, "states_at_the_fermi_level_per_eV_per_atom_of_its_element": {"Zr 4d": 0.32, "Ta 5d": 0.47, "C 2p": 0.07}}, "structure": {"cell": {"a": 3.236, "b": 4.339, "c": 9.937}, "sites": [["Zr", "2a", 0, 0, 0], ["Ta", "4i", 0, 0, 0.3154], ["C", "4j", 0.5, 0, 0.1694]], "relaxed_in": "r²SCAN", "starting_structure": "a calculated one from the Alexandria database"}, "ground_state": {"method": "r²SCAN", "program": "our DFT code", "energy_above_hull_meV_per_atom": 50, "magnetic_order": "none"}, "notes_on_the_results": {"notes": ["Part of Zr 4d lies far down, among the s bands, which pull its lower mark down to −8.0 eV, so that isn't given as a value.", "Part of Ta 5d lies far down, among the s bands, which pull its lower mark down to −8.8 eV, so that isn't given as a value.", "Within 1.5 eV of the Fermi level the density of states, per eV and atom and averaged over about 0.1 eV, is highest (0.62) at −1.15 eV. It stays above half of that from −2.38 to −0.28 eV. Within 1.5 eV of the Fermi level it is lowest (0.26) at +0.55 eV."]}, "run_times": {"this_property": ["Our DFT code, r²SCAN single point with density of states (5 atoms, 12×12×12 k-mesh, 21×21×21 k-mesh for the density of states): 15 s on 16 vCPUs (AMD EPYC)."]}}